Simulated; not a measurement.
{"material": "amorphous SiO₂/largely crystalline HfO₂ with an oxide layer of 50% Dy and 50% Nb", "family": "dipole layers between amorphous silica and largely crystalline hafnia", "design": {"dopant": "Dy", "codopant": "Nb", "share": 50}, "added_cations_1e14_per_cm2": {"Dy": 3.63, "Nb": 3.63}, "method": "Learned potentials made this structure. NEP89 quenched the two films, and PET-MAD relaxed them, and then, with every mass set to 25 u, melted the middle of the stack at 5000 K, held it at 3200 K for 4.5 ps, cooled it to 1400 K in 9 ps and then to 100 K, and relaxed it. r²SCAN in our DFT code at 500 eV (PAW, Γ point, dipole correction) then relaxed it for up to 12 steps, towards 0.12 eV/Å. Atoms tagged 0 stayed where the potentials put them, and those tagged 2 moved as one body. The undoped stacks' and crystalline oxides' values were calculated beforehand in our DFT code, with the same PAW files. A threshold shift is the vacuum step of a blank, which is the same stack with a layer of HfO₂, less this stack's. The learned potential is poor for open 4f shells, so it melted Y in place of Dy, and only the DFT relaxation tells the two apart. There Dy is trivalent, with its 4f electrons held in the core, so their levels are left out of the gap.", "check_against_measurements": "This method missed its check: for six elements, differences between mean shifts were 0.32 V off, where 0.25 was allowed and predicting no change gives 0.44. That supports a large change's direction, and not its size. The other quantities are unchecked. Measured with Dy alone, in other stacks: about −0.25 V from a 1 nm cap, of which an unknown share reached the interface (Van Elshocht et al., Journal of Vacuum Science and Technology B 27, 209, 2009). No measured shift was compared for Nb.", "limits": "There is no silicon channel, gate metal or fixed charge, and the layer was put at the interface by hand. The potentials have no explicit long-range electrostatics. PET-MAD's energies favour large dipoles more than r²SCAN's do, so it probably exaggerates differences between layers. The slab's free faces can set its gap. The melt's height is fixed by an assumed volume for each oxide, which the added thickness mostly repeats.", "note": "This is one small glass. Its step scatters from glass to glass by 0.6 to 1.2 V, depending on the layer, so only the mean of many is a prediction. A state's shares are as our DFT code divides it among the atoms, and another division would give other shares.", "caution": "Some of these results are doubtful; see the notes after them.", "zero_of_the_shifts": "The blank only adds HfO₂ to HfO₂, which should shift nothing, yet its vacuum step lies 0.26 ± 0.05 V from that of the stack with no layer, for an unknown cause. So the zero of these shifts is unsure by about that much, and those from the blank were mostly more negative than the measured ones.", "threshold_shift_of_all_cells_V": {"mean": -0.308, "standard_error": 0.074, "cells": 126, "mean_from_the_stack_with_no_layer": -0.041}, "r2SCAN": {"vacuum_step_hafnia_less_silica_eV": -0.765, "slab_gap_eV": 3.274, "highest_filled_state_shares": {"Si": 0.03, "O": 0.95, "Hf": 0.01, "Dy": 0.01, "Nb": 0.0}, "lowest_empty_state_shares": {"Si": 0.5, "O": 0.5, "Hf": 0.0, "Dy": 0.0, "Nb": 0.0}, "threshold_shift_V": -1.167, "largest_force_left_eV_per_angstrom": 0.07, "dopants": {"Dy": {"effective_coordination_number": 5.56, "oxygen_bond_angstrom": 2.279, "share_of_its_oxygens_on_Si": 0.36, "share_of_its_oxygens_on_Hf": 0.73}, "Nb": {"effective_coordination_number": 4.5, "oxygen_bond_angstrom": 1.914, "share_of_its_oxygens_on_Si": 0.15, "share_of_its_oxygens_on_Hf": 0.75}}, "Si_O_Si_bridges": 41, "oxygens_on_one_Si": 13, "O_O_bonds": 0}, "structure_from_the_learned_potentials": {"cell_angstrom": [10.5, 10.5, 30.0], "elements": "Si O O O O Si Si O O O Si O Si O O Si Si O Si Si O O O O O O O Si O O Si O O O O O O O Si O Si Si O O Si O Si O O O O Si O O O O Si O O O Si O O Si O O Si O O Si Si Si O Hf Hf O O O O O O O O Hf O Hf O O O O O Hf O Hf O Hf O O O O O Hf Hf O O Hf Hf O O O O O Hf Hf O O O O Hf Hf O O O O Hf Hf O O O O Hf Hf O O Hf Hf O Hf Hf O O O Hf O O O O Dy Nb Dy Nb O O O O O O O O Dy O O Nb O Dy O Nb O", "tags": "000001011011011100101010101100101100001101100101011011011110000110100100221222121111112221212121122121112212111222111122122112111222222112212211111111111111111111111111", "positions_angstrom": [[2.89, 8.423, 6.046], [7.888, 6.806, 6.394], [8.286, 2.009, 7.373], [9.665, 8.575, 5.898], [4.387, 8.602, 5.471], [6.715, 2.758, 15.531], [6.776, 9.222, 8.928], [4.136, 3.241, 10.141], [0.281, 8.776, 18.64], [8.072, 8.752, 8.064], [9.309, 10.498, 12.852], [9.313, 7.236, 10.996], [1.938, 3.24, 7.113], [7.18, 10.347, 9.978], [6.704, 1.492, 19.048], [8.962, 5.84, 10.195], [1.843, 8.073, 8.587], [3.144, 2.26, 6.634], [8.459, 7.544, 12.426], [1.388, 6.0, 6.588], [6.347, 2.106, 10.77], [4.971, 0.527, 5.881], [1.191, 8.435, 12.571], [1.742, 9.541, 5.689], [7.407, 5.638, 10.599], [8.966, 5.626, 8.583], [5.277, 5.939, 11.759], [10.283, 0.133, 15.83], [0.643, 9.047, 8.046], [0.4, 2.81, 6.809], [0.546, 0.972, 10.25], [2.182, 4.626, 6.35], [6.94, 7.969, 11.963], [1.231, 9.867, 15.688], [7.006, 9.18, 5.636], [5.868, 2.868, 6.325], [1.496, 6.551, 8.12], [10.315, 5.756, 6.29], [2.244, 7.71, 11.599], [6.13, 7.84, 9.63], [8.16, 8.385, 6.47], [6.702, 0.633, 11.34], [9.225, 9.523, 16.411], [10.125, 0.452, 6.418], [8.85, 5.644, 6.959], [2.073, 1.375, 10.235], [0.329, 9.528, 6.508], [2.143, 8.384, 10.114], [4.987, 1.571, 8.385], [7.96, 0.728, 12.351], [1.84, 6.158, 11.371], [9.874, 1.693, 7.39], [10.352, 0.399, 11.516], [5.393, 10.471, 11.972], [2.157, 7.042, 5.611], [3.671, 8.012, 12.326], [6.287, 6.846, 10.928], [1.756, 3.604, 11.366], [9.11, 8.923, 12.99], [5.635, 9.435, 7.801], [4.702, 1.822, 6.792], [6.578, 3.609, 8.687], [3.113, 8.473, 7.663], [0.855, 4.927, 11.749], [9.886, 0.547, 14.243], [1.97, 3.516, 8.698], [2.552, 3.002, 10.118], [10.328, 1.296, 8.875], [8.047, 4.34, 6.495], [5.522, 2.656, 9.506], [7.188, 3.207, 7.217], [5.518, 9.542, 6.188], [3.448, 2.219, 22.702], [10.447, 0.749, 24.095], [1.767, 8.286, 14.44], [6.944, 2.219, 22.706], [5.193, 4.706, 24.471], [5.199, 7.148, 24.522], [3.39, 3.479, 18.661], [5.2, 9.956, 24.468], [10.09, 5.39, 16.469], [8.997, 0.677, 19.647], [2.835, 1.363, 17.396], [3.312, 4.503, 20.356], [3.295, 10.287, 13.97], [1.626, 2.928, 17.286], [10.445, 4.747, 22.514], [10.442, 7.47, 22.709], [10.453, 9.998, 22.51], [2.369, 4.807, 16.626], [1.7, 9.953, 24.465], [3.664, 6.334, 16.145], [3.445, 4.748, 22.516], [0.106, 4.619, 20.207], [10.446, 2.222, 22.708], [6.95, 4.564, 20.357], [1.664, 8.652, 20.912], [3.446, 7.468, 22.712], [8.694, 4.706, 24.47], [1.621, 0.598, 20.211], [6.95, 7.466, 22.703], [6.862, 5.541, 16.805], [10.383, 9.878, 20.273], [7.34, 4.36, 18.424], [1.7, 1.895, 24.518], [3.448, 0.749, 24.093], [9.917, 7.412, 17.096], [8.692, 7.151, 24.529], [8.248, 6.277, 13.37], [8.745, 3.782, 20.792], [2.377, 6.244, 14.523], [3.452, 9.993, 22.511], [6.946, 6.0, 24.098], [8.694, 3.336, 22.997], [5.089, 0.158, 17.104], [5.449, 5.683, 15.294], [10.45, 6.283, 18.924], [3.428, 9.025, 19.019], [6.945, 0.751, 24.097], [8.695, 8.586, 22.994], [5.243, 8.931, 20.874], [1.693, 4.703, 24.47], [8.7, 9.959, 24.462], [0.209, 7.42, 15.257], [4.8, 1.882, 18.094], [1.695, 8.584, 22.994], [2.302, 7.422, 17.329], [5.258, 6.892, 17.549], [4.412, 1.011, 20.034], [5.194, 1.9, 24.524], [5.195, 3.338, 22.996], [5.199, 8.584, 22.995], [1.69, 7.145, 24.524], [6.946, 9.996, 22.513], [10.441, 5.999, 24.1], [1.778, 7.372, 19.277], [0.992, 3.237, 15.369], [1.697, 3.337, 22.994], [3.443, 5.998, 24.101], [1.673, 3.417, 20.908], [8.694, 1.899, 24.524], [6.947, 4.744, 22.515], [7.137, 10.314, 20.212], [0.149, 3.374, 18.626], [10.057, 4.777, 10.759], [7.962, 7.172, 16.885], [0.375, 4.918, 13.269], [8.654, 2.276, 18.057], [3.213, 10.247, 20.493], [3.136, 9.75, 16.883], [5.366, 7.632, 19.374], [5.21, 3.739, 20.826], [5.534, 3.074, 16.662], [3.688, 8.225, 15.288], [7.533, 1.464, 16.155], [10.416, 1.377, 16.868], [1.719, 5.813, 20.55], [3.882, 6.467, 19.738], [6.678, 9.074, 18.729], [6.976, 9.702, 16.464], [8.65, 8.969, 20.88], [6.088, 9.27, 14.557], [0.846, 5.073, 15.162], [6.637, 6.504, 20.071], [6.44, 4.992, 13.407], [7.693, 4.107, 15.692], [4.678, 9.352, 13.373], [6.242, 2.874, 14.008]]}, "structure_after_r2SCAN": {"cell_angstrom": [10.5, 10.5, 30.0], "elements": "Si O O O O Si Si O O O Si O Si O O Si Si O Si Si O O O O O O O Si O O Si O O O O O O O Si O Si Si O O Si O Si O O O O Si O O O O Si O O O Si O O Si O O Si O O Si Si Si O Hf Hf O O O O O O O O Hf O Hf O O O O O Hf O Hf O Hf O O O O O Hf Hf O O Hf Hf O O O O O Hf Hf O O O O Hf Hf O O O O Hf Hf O O O O Hf Hf O O Hf Hf O Hf Hf O O O Hf O O O O Dy Nb Dy Nb O O O O O O O O Dy O O Nb O Dy O Nb O", "tags": "000001011011011100101010101100101100001101100101011011011110000110100100221222121111112221212121122121112212111222111122122112111222222112212211111111111111111111111111", "positions_angstrom": [[2.89, 8.423, 6.046], [7.888, 6.806, 6.394], [8.286, 2.009, 7.373], [9.665, 8.575, 5.898], [4.387, 8.602, 5.471], [6.955, 2.834, 15.274], [6.776, 9.222, 8.928], [4.17, 3.292, 10.113], [0.537, 8.966, 18.379], [8.072, 8.752, 8.064], [9.421, 10.558, 12.766], [9.345, 7.298, 10.943], [1.938, 3.24, 7.113], [7.223, 10.385, 9.912], [6.992, 1.761, 18.817], [9.005, 5.881, 10.19], [1.843, 8.073, 8.587], [3.144, 2.26, 6.634], [8.53, 7.619, 12.4], [1.388, 6.0, 6.588], [6.371, 2.129, 10.752], [4.971, 0.527, 5.881], [1.125, 8.394, 12.509], [1.742, 9.541, 5.689], [7.46, 5.651, 10.662], [8.966, 5.626, 8.583], [5.264, 6.024, 11.713], [10.58, 0.261, 15.632], [0.643, 9.047, 8.046], [0.4, 2.81, 6.809], [0.629, 0.942, 10.188], [2.182, 4.626, 6.35], [7.008, 8.005, 11.916], [1.51, 9.992, 15.369], [7.006, 9.18, 5.636], [5.868, 2.868, 6.325], [1.496, 6.551, 8.12], [10.315, 5.756, 6.29], [2.265, 7.786, 11.553], [6.15, 7.842, 9.607], [8.16, 8.385, 6.47], [6.795, 0.665, 11.294], [9.542, 9.654, 16.228], [10.125, 0.452, 6.418], [8.85, 5.644, 6.959], [2.138, 1.405, 10.193], [0.329, 9.528, 6.508], [2.155, 8.478, 10.084], [4.987, 1.571, 8.385], [8.094, 0.811, 12.242], [1.946, 6.219, 11.268], [9.874, 1.693, 7.39], [10.471, 0.341, 11.449], [5.536, 10.434, 11.924], [2.157, 7.042, 5.611], [3.591, 8.244, 12.364], [6.32, 6.888, 10.915], [1.821, 3.654, 11.35], [9.142, 9.004, 12.973], [5.635, 9.435, 7.801], [4.702, 1.822, 6.792], [6.578, 3.609, 8.687], [3.113, 8.473, 7.663], [0.95, 5.003, 11.682], [10.064, 0.68, 14.092], [1.97, 3.516, 8.698], [2.592, 3.031, 10.106], [10.328, 1.296, 8.875], [8.047, 4.34, 6.495], [5.533, 2.656, 9.498], [7.188, 3.207, 7.217], [5.518, 9.542, 6.188], [3.694, 2.469, 22.387], [10.693, 0.999, 23.78], [1.935, 8.266, 14.292], [7.189, 2.469, 22.392], [5.438, 4.956, 24.157], [5.444, 7.398, 24.208], [3.658, 3.629, 18.4], [5.445, 10.206, 24.153], [10.095, 5.507, 16.308], [9.254, 0.882, 19.327], [3.137, 1.497, 17.145], [3.568, 4.726, 20.055], [3.972, 10.654, 14.231], [1.887, 3.034, 17.108], [10.69, 4.997, 22.2], [10.688, 7.72, 22.395], [10.698, 10.248, 22.196], [2.5, 4.964, 16.499], [1.946, 10.203, 24.151], [3.889, 6.396, 15.926], [3.69, 4.998, 22.202], [0.35, 4.839, 19.927], [10.691, 2.472, 22.394], [7.195, 4.765, 20.029], [1.938, 8.877, 20.602], [3.691, 7.718, 22.397], [8.939, 4.956, 24.156], [1.899, 0.816, 19.876], [7.195, 7.716, 22.389], [7.178, 5.731, 16.433], [10.652, 10.116, 19.967], [7.583, 4.608, 18.087], [1.945, 2.145, 24.204], [3.694, 0.999, 23.778], [10.081, 7.583, 16.927], [8.937, 7.401, 24.215], [8.353, 6.356, 13.351], [8.983, 3.999, 20.482], [2.536, 6.276, 14.37], [3.697, 10.243, 22.197], [7.192, 6.25, 23.784], [8.94, 3.586, 22.682], [5.428, 0.326, 16.901], [5.638, 5.741, 15.037], [10.664, 6.498, 18.676], [3.704, 9.214, 18.686], [7.19, 1.001, 23.783], [8.941, 8.836, 22.68], [5.459, 9.105, 20.576], [1.939, 4.953, 24.156], [8.945, 10.209, 24.148], [0.39, 7.459, 15.119], [5.079, 2.049, 17.859], [1.94, 8.834, 22.68], [2.557, 7.608, 17.012], [5.532, 7.019, 17.26], [4.741, 1.17, 19.804], [5.439, 2.15, 24.21], [5.44, 3.589, 22.682], [5.444, 8.834, 22.681], [1.935, 7.395, 24.21], [7.192, 10.246, 22.199], [10.686, 6.249, 23.785], [2.049, 7.595, 18.971], [1.154, 3.363, 15.228], [1.942, 3.587, 22.68], [3.688, 6.248, 23.787], [1.924, 3.652, 20.604], [8.939, 2.149, 24.209], [7.192, 4.994, 22.201], [7.396, 10.548, 19.949], [0.392, 3.561, 18.376], [10.137, 4.842, 10.714], [8.137, 7.451, 16.646], [0.462, 5.047, 13.192], [8.923, 2.491, 17.79], [3.479, 10.434, 20.167], [3.494, 9.954, 16.502], [5.625, 7.828, 19.062], [5.459, 3.958, 20.517], [5.806, 3.189, 16.41], [3.956, 8.263, 15.0], [7.84, 1.606, 15.925], [10.729, 1.474, 16.697], [1.974, 6.035, 20.227], [4.133, 6.659, 19.413], [6.945, 9.279, 18.489], [7.313, 9.85, 16.289], [8.912, 9.209, 20.579], [6.448, 9.216, 14.44], [0.948, 5.187, 15.072], [6.879, 6.713, 19.8], [6.613, 4.965, 13.193], [7.884, 4.22, 15.314], [4.928, 9.4, 13.442], [6.42, 2.853, 13.768]]}, "notes_on_the_results": {"known_limit": "Where our DFT code holds a lanthanide's 4f shell in the core, it uses pslibrary's PAW files with an added f projector. That projector was set by agreement with VASP, so a repeat in VASP isn't wholly independent. "}, "run_times": ["melt and quench of 2 cells with the learned potential PET-MAD, 64 runs (168 atoms): 1,987 to 5,715 s each on 4 vCPUs (AMD EPYC, Intel Xeon).", "r²SCAN relaxation in our DFT code, 127 runs (168 atoms): 121 to 622 s each on 16 vCPUs (AMD EPYC, Intel Xeon).", "HSE06 single point in our DFT code, 4 runs (168 atoms): 424 to 1,151 s each on 16 vCPUs (AMD EPYC, Intel Xeon)."]}